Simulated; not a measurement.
{"formula": "Na2LiCrF6", "space_group": "P2_1/c", "property": "effective masses", "method": {"name": "r²SCAN+U without spin–orbit coupling or phonons, as the bare bands' conductivity masses, averaged over each edge's carriers at 300 K", "program": "The DFT code and BoltzTraP2 26.3.1"}, "notes": ["A carrier's mass is the harmonic mean over directions.", "The distance to the next band is the least at one k-point, among the states within 0.1 eV of the edge.", "A density-of-states mass is that of one band with both spins which would hold as many carriers.", "The moments are held in their order, which a real crystal may have lost at 300 K. Another order, even of nearly the same energy, can halve or double a heavy mass.", "These masses can depend strongly on the U, and with the same U two codes differed by a quarter in one of our tests. Real carriers in such a crystal may hop as small polarons, which are left out.", "Coordinates of k are in the reciprocal axes of the conventional cell.", "The remaining notes are on the crystal's structure and ground state.", "In our tests on five chlorides and bromides, the gap in r²SCAN with a U was up to 1.5 eV too narrow. We have tested no fluoride, whose gap may be several eV too narrow.", "r²SCAN+U can choose the wrong magnetic order, or give one to a crystal that really has none."], "caution": "Some of these results are doubtful; see the notes after them.", "structure": {"cell": {"a": 5.289, "b": 5.463, "c": 9.198, "beta": 124.75}, "sites": [["Na", "4e", 0.2336, 0.0563, 0.7488], ["Li", "2a", 0, 0, 0], ["Cr", "2d", 0.5, 0, 0.5], ["F", "4e", 0.161, 0.196, 0.4526], ["F", "4e", 0.2573, 0.7117, 0.4487], ["F", "4e", 0.3518, 0.03, 0.2567]], "relaxed_in": "r²SCAN+U (U = 1 eV on Cr)", "starting_structure": "a calculated one from the Alexandria database"}, "values": {"electron_mass_mₑ": 14, "electron_masses_by_direction_mₑ": {"along b": 9.4, "at 9° from c": 16, "at 9° from the normal to the bc plane": 20}, "electron_density_of_states_mass_mₑ": 12, "effective_density_of_conduction_states_at_300_K_per_cm3": 1e+21, "conduction_bottom_at": "zone-boundary point k = (0.5, 0.5, −0.5)", "distance_to_the_next_conduction_band_of_its_spin_eV": 0.0, "distance_to_the_conduction_bottom_of_the_other_spin_eV": 0.77, "hole_mass_mₑ": 11, "hole_masses_by_direction_mₑ": {"at 5° from the normal to the ab plane": 8.5, "along b": 13, "at 5° from a": 15}, "hole_density_of_states_mass_mₑ": 8.1, "effective_density_of_valence_states_at_300_K_per_cm3": 5.8e+20, "valence_top_at": "Γ", "distance_to_the_next_valence_band_of_its_spin_eV": 0.0, "distance_to_the_valence_top_of_the_other_spin_eV": 2.38}, "ground_state": {"method": "r²SCAN+U", "program": "dft", "energy_above_hull_meV_per_atom": 2, "magnetic_order": "ferromagnetic", "kind_of_order_is_decided_in_this_method": false}, "notes_on_the_results": {"notes": ["Two bands of one spin meet at the conduction bottom, to within 5 meV.", "The remaining notes are on the crystal's structure and ground state.", "Learned potentials relaxed some other structures of this formula and put them higher, and DFT didn't calculate them, so one may still be lower.", "The magnetic order is undecided, since the lowest states are too close to rank with confidence.", "The gap depends on the order: in r²SCAN+U and on the same k-points, another state, with opposed spins and no net moment, has a gap that is 0.08 eV wider."], "on_the_method": {"known_error": "We have no test on magnets or on bands as narrow as its electrons' and holes', whose masses depend strongly on the functional and the U, and whose real carriers often hop as small polarons."}}, "run_times": {"this_property": ["r²SCAN+U single point with band energies, 5 runs (20 atoms, 200 k-points, spin-polarised): from 29 s (bands at 320 k-points) to 59 s (bands at 294 k-points) on 16 vCPUs, summing to 3.5 min.", "BoltzTraP2, band interpolation and Boltzmann transport (20 atoms, 10 bands, 381 irreducible k-points): 8 s on 4 vCPUs (AMD EPYC).", "Together these used 56 vCPU-minutes."]}}